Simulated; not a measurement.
{"formula": "Rb3ZrSe3", "space_group": "C2/m", "property": "Bader charges", "method": {"name": "r²SCAN+rVV10, with Bader's analysis of the density", "program": "our DFT code", "known_error": "In our tests on over 100 crystals, our DFT code's and VASP's mean charges of an element differed by 0.01 e in the median, and by about 0.3 e at most, in perchlorates, where our DFT code's match a calculation with all the electrons."}, "notes": ["A Bader charge is not an oxidation state: in a salt it's usually smaller, and in an alloy it also counts how the atoms share the space.", "Our own script averages the atoms' charges, and gives any maximum of the density on a bond between two like atoms of a non-metal or metalloid to those atoms."], "caution": "The crystal's structure or ground state is in some doubt; see the notes after the results.", "values": {"mean_charges_e": {"Rb": 0.79, "Zr": 1.61, "Se": -1.33}, "mean_basin_volumes_Å3": {"Rb": 31.0, "Zr": 18.6, "Se": 47.7}}, "structure": {"cell": {"a": 9.155, "b": 13.73, "c": 8.416, "beta": 104.09}, "sites": [["Rb", "4g", 0, 0.1695, 0], ["Rb", "4h", 0, 0.2734, 0.5], ["Rb", "4i", 0.3904, 0, 0.1357], ["Zr", "4i", 0.1563, 0, 0.6394], ["Se", "4i", 0.1175, 0, 0.3193], ["Se", "8j", 0.209, 0.3484, 0.2225]], "relaxed_in": "r²SCAN+rVV10", "starting_structure": "a calculated one from the Alexandria database"}, "ground_state": {"method": "r²SCAN+rVV10", "program": "our DFT code", "energy_above_hull_meV_per_atom": 35, "magnetic_order": "none"}, "notes_on_the_results": {"notes": ["The remaining notes are on the crystal's structure and ground state.", "At its size, the gap in r²SCAN+rVV10 is typically 20 to 40% too narrow, by our tests, and can be under half the real one."]}, "run_times": {"this_property": ["Our DFT code, r²SCAN+rVV10 single point with Bader charges (14 atoms, 84 k-points): 25 s on 16 vCPUs (Intel Xeon)."]}}